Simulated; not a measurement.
{"formula": "CoRuSb4", "space_group": "P2/m", "property": "relaxed structure and formation energy", "method": {"name": "r²SCAN", "program": "dft", "known_error": "On compounds other than oxides and halides in our tests, it missed measured formation enthalpies by 0.06 eV per atom and volumes by 1.6% on average. Its competing phases and elements may have used any of our builds. Put on one zero, their energies agreed within 0.13 meV per atom in nine of ten, but about one magnetic run in fifty ended in another state."}, "notes": ["A learned potential took the relaxation's first steps, and DFT finished it. No distortion of lower symmetry was looked for, except any that an order of spins or orbitals brings, so the crystal may be unstable against one.", "The values with spin–orbit coupling rest on a further run, with no atom moved and the spins started along c. All the others leave it out.", "The hull is built from a list of measured and predicted phases of these elements, in the same method. Most of those were relaxed by a learned potential and then loosely by DFT, which in a few left the potential's cell as it was.", "In our tests the cohesive energies of 22 transition metals missed by 0.4 eV per atom on average, and a compound carries its elements' errors in proportion.", "A label such as Sb1 counts that element's sites, in the structure's order.", "Our list of phases has no other structure of this formula, so none was compared.", "r²SCAN puts the magnetic metals Cr, Fe and Co too low in energy beside many of their compounds, so one that has been made can seem unstable, most of all where that element is among its competing phases. In our tests, the formation energies of CoSb, Co₂P, Zr₂Co, HfCo₂, FeGe, FeSi and Cr₃Si lay about 0.1 to 0.2 eV per atom above measured ones, but those of Pt's alloys with Cr or Fe (CrPt₃, FePt, FePt₃ and Fe₃Pt) lay about as far below.", "Its gap is called direct or indirect in the zone of the magnetic cell, which is twice as large as the crystal's primitive cell and folds its bands.", "Its two gaps alone don't show whether spin–orbit coupling has inverted the bands.", "r²SCAN can choose the wrong magnetic order, or give one to a crystal that really has none."], "caution": "Some of these results are doubtful; see the notes after them.", "values": {"formation_energy_eV_per_atom": -0.175, "energy_above_hull_meV_per_atom": 31, "cohesive_energy_eV_per_atom": 3.71, "band_gap_eV": 0.13, "gap_is_direct": false, "least_direct_gap_eV": 0.25, "density_g_per_cm3": 8.62, "volume_Å3_per_atom": 20.79, "magnetic_order": "antiferromagnetic", "kind_of_order_is_decided_in_this_method": true, "net_moment_μB_per_formula_unit": 0.0, "formation_energy_with_spin_orbit_eV_per_atom": -0.172, "band_gap_with_spin_orbit_eV": 0.09, "dimensions_of_bonding": 3, "is_polar": false, "nearest_neighbours_Å": {"Co–Sb": 2.54, "Ru–Sb": 2.65}, "neighbours": {"Ru": "6 Sb at 2.65 Å [octahedron, angles 76 to 104°]", "Co": "6 Sb (2 at 2.54 and 4 at 2.56 Å) [octahedron, angles 80 to 100°]", "Sb1": "2 Co at 2.56 Å, 1 Ru at 2.65 Å and 1 Sb at 2.91 Å", "Sb2": "1 Co at 2.54 Å, 2 Ru at 2.65 Å and 1 Sb at 2.87 Å"}, "shortest_distances_of_other_pairs_Å": {"Ru–Ru": 3.28, "Co–Co": 3.28}, "lowest_mixture_of_other_formulas": [{"formula": "RuSb2", "space_group": "Pnnm", "share_of_atoms": 0.5, "formation_energy_eV_per_atom": -0.286, "structure_is_from": "the Materials Project"}, {"formula": "CoSb3", "space_group": "Im-3", "share_of_atoms": 0.444, "formation_energy_eV_per_atom": -0.142, "structure_is_from": "the Materials Project"}, {"formula": "Co", "share_of_atoms": 0.056}], "energy_above_that_mixture_meV_per_atom": 31}, "structure": {"cell": {"a": 5.803, "b": 3.277, "c": 6.558, "beta": 90.14}, "sites": [["Ru", "1a", 0, 0, 0], ["Co", "1h", 0.5, 0.5, 0.5], ["Sb", "2m", 0.1981, 0, 0.3646], ["Sb", "2n", 0.3177, 0.5, 0.852]], "relaxed_in": "r²SCAN", "before_relaxation": {"source": "a guess, made by putting other elements into a known structure and scaling its cell", "space_group": "P2/m", "cell": {"a": 5.825, "b": 3.318, "c": 6.567, "beta": 90.14}, "sites": [["Ru", "1a", 0, 0, 0], ["Co", "1h", 0.5, 0.5, 0.5], ["Sb", "2m", 0.1951, 0, 0.3545], ["Sb", "2n", 0.3045, 0.5, 0.8562]]}}, "notes_on_the_results": {"notes": ["The formation energy is relative to ferromagnetic fcc Co (lower in r²SCAN than its usual form), hcp Ru and rhombohedral Sb.", "In r²SCAN, a gap as narrow as this crystal's is often half the real one, or less."]}, "run_times": {"relaxation_and_ground_state": ["The learned potential PET-OMat, first guess at the structure, which DFT may not use (6 atoms): 9 s on 4 vCPUs (AMD EPYC).", "r²SCAN single point, 8 runs (6 atoms): from 8 s (252 k-points, light settings) to 24 s (810 k-points) on 4 vCPUs (AMD EPYC), summing to 1.8 min.", "r²SCAN single point, 8 runs (12 atoms, spin-polarised): from 12 s (128 k-points, light settings) to 30 s (405 k-points) on 16 vCPUs (AMD EPYC), summing to 2.1 min.", "r²SCAN relaxation (6 atoms, 288 k-points, 5 steps): 8 s on 16 vCPUs (AMD EPYC).", "r²SCAN single point with band energies, 3 runs (12 atoms, 405 k-points, spin-polarised): from 35 s (bands at 30 k-points) to 48 s (bands at 93 k-points) on 16 vCPUs (AMD EPYC), summing to 2.1 min.", "r²SCAN single point with band energies (12 atoms, 50 k-points, bands at 12 k-points, spin-polarised): 27 s on 4 vCPUs (AMD EPYC).", "r²SCAN+SOC single point with band energies, 2 runs (12 atoms, 50 k-points): 44 s (bands at 12 k-points) and 61 s (with a search for the band edges over many further k-points) on 16 vCPUs (AMD EPYC).", "Together these used 1.8 vCPU-hours."]}}